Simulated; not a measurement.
{"formula": "Cu2BeSnS4", "space_group": "I-42m", "property": "point defect", "of": {"defect": "interstitial H"}, "method": {"name": "r²SCAN supercell at one k-point, searched from several starting structures in PBEsol, corrected for its size, and set against HSE06's band edges", "program": "VASP 6.6.1, with our DFT code for the band edges and the permittivity, and pydefect 0.10.1 for the correction"}, "notes": ["H₂ is taken as no richer than at 1000 K and 1 bar, and all else is at 0 K. Steam and hydrogen's other gaseous compounds are counted only as solids at 0 K, so in a crystal that hydrogen reduces easily the true formation energy is higher.", "Only its likeliest places were calculated, so a lower one may have been missed. Only the nearest neighbours are listed, so longer bonds may be left out.", "The remaining notes are on the crystal's structure and ground state.", "r²SCAN puts Cu's and Ag's filled d levels too high, so such a compound's gap is typically 0.6 to 1.1 eV too narrow, and can close."], "caution": "Some of these results are doubtful; see the notes after them.", "structure": {"cell": {"a": 5.23, "c": 10.712}, "sites": [["Cu", "4d", 0, 0.5, 0.25], ["Be", "2a", 0, 0, 0], ["Sn", "2b", 0, 0, 0.5], ["S", "8i", 0.2243, 0.2243, 0.1255]], "relaxed_in": "r²SCAN", "starting_structure": "a calculated one, made by putting other elements into a structure from the Materials Project or the Crystallography Open Database and relaxing it with the learned potential PET-OMat"}, "values": {"host_band_gap_eV": 1.16, "stable_charges": [1, -1], "further_charges_may_be_stable": true, "transition_levels": [{"charges": "+1/-1", "above_valence_band_eV": 0.9, "below_conduction_band_eV": 0.26}], "formation_energy_with_fermi_level_at_valence_band_top_eV": {"+1": 1.05, "-1": 2.85}, "formation_energy_with_fermi_level_in_mid_gap_eV": 1.63, "growth_for_these_energies": {"favours_the_defect": "most", "chemical_potentials_from_elements_at_0_K_eV": {"H": -0.71}, "in_equilibrium_with": ["H₂ gas at 1000 K and 1 bar"]}}, "ground_state": {"method": "r²SCAN", "program": "our DFT code", "energy_above_hull_meV_per_atom": 26, "magnetic_order": "none"}, "notes_on_the_results": {"notes": ["Charges from +1 to −1 were calculated, in a supercell of 48 atoms whose images lie 9.9 Å apart. There, at one mean-value k-point, away from Γ, VASP relaxed eleven defect structures with PBEsol, and then, with r²SCAN, the best at each charge that the defect held. A relaxation stops, often at its first step in the second functional, once it is predicted to gain under 4 meV more in the first or 8 meV in the second, and that gain is counted. One that runs out of steps may have up to 50 meV left. The size correction (after Kumagai and Oba) uses a static permittivity of 9.6 to 10.8 by axis, from our DFT code's perturbation theory with r²SCAN. That functional gives this crystal a direct gap of only 0.34 eV, so the permittivity is a rough one, from a coarse k-mesh that avoids the points of high symmetry.", "Aligned by the mean electrostatic potential, HSE06's valence-band top lies 0.69 eV below r²SCAN's, and its conduction-band bottom 0.10 eV above r²SCAN's, whose gap is 0.36 eV with the supercell's settings. These values leave out spin–orbit coupling, which hardly changes the ground state's gap. Unless it is said below, a deep level stays put while those edges move, so its depth changes by that edge's shift.", "The level (+1/−1) is where those two charges cross, but the charge 0 may be stable between them, since not every starting structure settled in the search for a distortion that traps its electron. The charge of −1 may not be stable at all, since the state at a charge of 0 may lie lower.", "At a charge of +1, it has 1 S at 1.39 Å, and one Cu atom has moved 0.7 Å away from it. At a charge of −1, it has 1 S at 1.35 Å.", "Not every starting structure settled in the search for a distortion that traps an electron at a charge of +1, so a lower state at a charge of 0 may have been missed.", "These further numbers aren't settled. With a calculated band mass of 0.21 free-electron masses, a hydrogen-like model would bind the electron at a charge of 0 by roughly 0.026 eV.", "H is bonded at −1 as it is at +1, so it isn't a hydride there, and the two electrons are on the host."], "on_the_method": {"known_error": "This sort of defect wasn't checked systematically, but donors' levels deeper than 0.1 eV were 0.4 eV from measured ones on average, and anion vacancies' 0.6 eV; formation energies were 0.5 eV off for Schottky and Frenkel pairs, nearly all in halides, and a like calculation of neutral oxygen vacancies was 0.8 eV off."}}, "run_times": {"this_property": ["Our DFT code, HSE06 single point with band energies (8 atoms, 5×5×5 k-mesh, bands at 1 k-point): 39 s on 16 vCPUs (AMD EPYC).", "Our DFT code, r²SCAN single point with band energies (8 atoms, 147 k-points, bands at 4 k-points): 9 s on 4 vCPUs (AMD EPYC).", "Our DFT code, r²SCAN DFPT permittivity and Born charges with their ground state (8 atoms, 75 k-points): 4.8 min on 4 vCPUs (AMD EPYC).", "Our DFT code, r²SCAN DFPT Γ-point phonons with their ground state (8 atoms, 75 k-points): 15 min on 4 vCPUs (AMD EPYC).", "pydefect, finite-size charge corrections, 11 runs: 1 to 3 s each on 4 vCPUs (AMD EPYC), summing to 22 s.", "Its runs, timed or not, include those on the perfect crystal, and any on an element, but not those behind its hull of competing phases."]}}